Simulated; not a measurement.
{"formula": "RbPuO4", "space_group": "P2_1/c", "property": "effective masses", "method": {"name": "r²SCAN without spin–orbit coupling or phonons, as the bare bands' conductivity masses, averaged over each edge's carriers at 300 K", "program": "The DFT code and BoltzTraP2 26.3.1"}, "notes": ["A carrier's mass is the harmonic mean over directions.", "The distance to the next band is the least at one k-point, among the states within 0.1 eV of the edge.", "A density-of-states mass is that of one band with both spins which would hold as many carriers.", "The moments are held in their order, which a real crystal may have lost at 300 K. Another order, even of nearly the same energy, can halve or double a heavy mass.", "Values are capped at 50 mₑ. A heavier mass is only rough, and the interpolation's noise can make it far too light.", "In reality an actinide's 5f bands are much changed by spin–orbit coupling and by correlation, which are left out, so the figures for any edge that is made of them are only a rough guide.", "Coordinates of k are in the reciprocal axes of the conventional cell.", "The remaining notes are on the crystal's structure and ground state.", "A partly filled 5f shell has several states in r²SCAN, and a calculation can end in one that is up to 0.1 eV per atom above the lowest, with another gap and another ranking of the magnetic orders.", "r²SCAN puts the filled 5f levels of plutonium too high and the empty ones too low, so the real gap may be much wider than r²SCAN's, as it was by 1.5 to 2 eV in our tests of three dioxides.", "With spin–orbit coupling a gap in r²SCAN is usually too narrow, so it needn't be nearer the real one than the gap without.", "r²SCAN can choose the wrong magnetic order, or give one to a crystal that really has none."], "caution": "Some of these results are doubtful; see the notes after them.", "structure": {"cell": {"a": 6.111, "b": 8.124, "c": 8.203, "beta": 91.11}, "sites": [["Rb", "4e", 0.4839, 0.2035, 0.2467], ["Pu", "2a", 0, 0, 0], ["Pu", "2c", 0, 0, 0.5], ["O", "4e", 0.0917, 0.5193, 0.2273], ["O", "4e", 0.1107, 0.2249, 0.0038], ["O", "4e", 0.2723, 0.5714, 0.5517], ["O", "4e", 0.2734, 0.5543, 0.9407]], "relaxed_in": "r²SCAN", "starting_structure": "a guess, made by putting other elements into another crystal's structure, and relaxing or resizing it with learned potentials"}, "values": {"electron_mass_mₑ": 3.9, "electron_masses_by_direction_mₑ": {"along c": 2.5, "along b": 2.7, "along a": "over 50"}, "electron_density_of_states_mass_mₑ": 5.8, "effective_density_of_conduction_states_at_300_K_per_cm3": 3.5e+20, "conduction_bottom_at": "zone-boundary point k = (0.5, 0, 0)", "distance_to_the_next_conduction_band_of_its_spin_eV": 0.0, "distance_to_the_conduction_bottom_of_the_other_spin_eV": 0.03, "hole_mass_mₑ": 12, "hole_masses_by_direction_mₑ": {"along b": 7.4, "at 9° from c": 16, "at 9° from the normal to the bc plane": 23}, "hole_density_of_states_mass_mₑ": 13, "effective_density_of_valence_states_at_300_K_per_cm3": 1.1e+21, "valence_top_at": "zone-boundary point k = (0.5, 0, 0)", "distance_to_the_next_valence_band_of_its_spin_eV": 0.0, "distance_to_the_valence_top_of_the_other_spin_eV": 0.01}, "ground_state": {"method": "r²SCAN", "program": "dft", "energy_above_hull_meV_per_atom": 0, "magnetic_order": "ferrimagnetic"}, "notes_on_the_results": {"notes": ["Spin–orbit coupling, which is left out, takes much of r²SCAN's gap, so the real masses may be far from these, and even several times lighter.", "Electrons, whose edge lies at the zone-boundary point k = (0.5, 0, 0): 2.49 mₑ along c, 2.71 along b and 270 along a, with a harmonic mean of 3.87. Their density-of-states mass, that of one band with both spins which would hold as many carriers as all their valleys do, is 5.78 mₑ. At the edge's own wavevector, the next band of its spin lies 0.01 eV higher. Among the states within 0.1 eV of the edge, that vertical distance falls to zero. The other spin's edge lies about 0.03 eV higher.", "HSE06 puts the conduction bottom at Γ, so the electrons' masses may differ from these.", "HSE06 puts the valence top at zone-boundary point k = (0.5, 0.5, 0), so the holes' masses may differ from these.", "The gap of these bands, 1.80 eV, is well under HSE06's, 3.20, so their edges may be other states than the real ones, or have other shapes.", "The remaining notes are on the crystal's structure and ground state.", "The ground state's moments on plutonium are the spins alone, without the orbital moments that spin–orbit coupling brings. The real moments on plutonium, and their order, may be quite different, or they may vanish.", "Its opposed Pu moments are equal, as in an antiferromagnet, and it counts as ferrimagnetic only because no symmetry relates their sites."], "on_the_method": {"known_error": "We have no test on magnets or on bands as narrow as its electrons' and holes', whose masses depend strongly on the functional, and whose real carriers often hop as small polarons."}}, "run_times": {"this_property": ["r²SCAN single point with band energies, 7 runs (24 atoms, 120 k-points, spin-polarised): from 2.3 min (bands at 14 k-points) to 5.1 min (bands at 320 k-points) on 16 vCPUs (Intel Xeon), summing to 27 min.", "BoltzTraP2, band interpolation and Boltzmann transport (24 atoms, 32 bands, 574 irreducible k-points): 34 s on 4 vCPUs (AMD EPYC).", "Together these used 7.4 vCPU-hours."]}}